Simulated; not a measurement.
{"formula": "PuSI", "space_group": "Pmmn", "property": "effective masses", "method": {"name": "r²SCAN+rVV10 without spin–orbit coupling or phonons, as the bare bands' conductivity masses, averaged over each edge's carriers at 300 K", "program": "The DFT code and BoltzTraP2 26.3.1", "known_error": "We have no test on magnets or on bands as narrow as its electrons', whose masses depend strongly on the functional, and whose real carriers often hop as small polarons."}, "notes": ["The layers lie in the ab plane.", "A carrier's mass is the harmonic mean over directions.", "The distance to the next band is the least at one k-point, among the states within 0.1 eV of the edge.", "A density-of-states mass is that of one band with both spins which would hold as many carriers.", "The moments are held in their order, which a real crystal may have lost at 300 K. Another order, even of nearly the same energy, can halve or double a heavy mass.", "In reality an actinide's 5f bands are much changed by spin–orbit coupling and by correlation, which are left out, so the figures for any edge that is made of them are only a rough guide.", "Coordinates of k are in the reciprocal axes of the conventional cell.", "The remaining notes are on the crystal's structure and ground state.", "A partly filled 5f shell has several states in r²SCAN, and a calculation can end in one that is up to 0.1 eV per atom above the lowest, with another gap and another ranking of the magnetic orders.", "r²SCAN puts the filled 5f levels of plutonium too high and the empty ones too low, so the real gap may be much wider than r²SCAN's.", "The ground state's two gaps alone don't show whether spin–orbit coupling has inverted the bands.", "r²SCAN+rVV10 can choose the wrong magnetic order, or give one to a crystal that really has none."], "caution": "Some of these results are doubtful; see the notes after them.", "values": {"electron_mass_mₑ": 5.8, "electron_masses_by_direction_mₑ": {"along b": 2.6, "along a": 8.8, "along c": 50}, "electron_mass_within_layers_mₑ": 4.0, "electron_density_of_states_mass_mₑ": 5.8, "effective_density_of_conduction_states_at_300_K_per_cm3": 3.5e+20, "conduction_bottom_at": "near k = (0.33, 0, 0)", "distance_to_the_next_conduction_band_of_its_spin_eV": 0.0, "distance_to_the_conduction_bottom_of_the_other_spin_eV": 1.4, "hole_mass_mₑ": 0.68, "hole_masses_by_direction_mₑ": {"along a": 0.44, "along b": 0.57, "along c": 2.9}, "hole_mass_within_layers_mₑ": 0.5, "hole_density_of_states_mass_mₑ": 0.49, "effective_density_of_valence_states_at_300_K_per_cm3": 8.7e+18, "valence_top_at": "Γ", "distance_to_the_next_valence_band_of_its_spin_eV": 0.46, "distance_to_the_valence_top_of_the_other_spin_eV": 1.72}, "structure": {"origin_choice": 2, "cell": {"a": 4.401, "b": 5.417, "c": 9.02}, "sites": [["Pu", "2a", 0.25, 0.25, 0.1259], ["S", "2b", 0.25, 0.75, 0.0664], ["I", "2b", 0.25, 0.75, 0.6307]], "relaxed_in": "r²SCAN+rVV10", "starting_structure": "a calculated one, made by putting other elements into a structure from the Materials Project or the Crystallography Open Database and relaxing it with the learned potential PET-OMat"}, "ground_state": {"method": "r²SCAN+rVV10", "program": "dft", "energy_above_hull_meV_per_atom": 42, "magnetic_order": "ferromagnetic", "kind_of_order_is_decided_in_this_method": false}, "notes_on_the_results": {"notes": ["HSE06 puts the conduction bottom at zone-boundary point k = (0.5, 0, 0), so the electrons' masses may differ from these.", "The gap of these bands, 0.13 eV, is well under HSE06's, 1.66, so their edges may be other states than the real ones, or have other shapes.", "The remaining notes are on the crystal's structure and ground state.", "The ground state's moments on plutonium are the spins alone, without the orbital moments that spin–orbit coupling brings. The real moments on plutonium, and their order, may be quite different, or they may vanish.", "The magnetic order is undecided, since the lowest states are too close to rank with confidence."]}, "run_times": {"this_property": ["r²SCAN+rVV10 single point with band energies, 6 runs (6 atoms, 192 k-points, spin-polarised): from 29 s (bands at 56 k-points) to 73 s (bands at 320 k-points) on 16 vCPUs (Intel Xeon), summing to 4.8 min.", "r²SCAN+rVV10 single point with band energies (6 atoms, 192 k-points, bands at 1 k-point, spin-polarised): 2.3 min on 4 vCPUs (Intel Xeon).", "BoltzTraP2, band interpolation and Boltzmann transport (6 atoms, 8 bands, 648 irreducible k-points): 22 s on 4 vCPUs (Intel Xeon).", "Together these used 87 vCPU-minutes."]}}